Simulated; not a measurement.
{"material": "amorphous In₉₁Sn₉ oxide", "nominal_atomic_percent": {"In": 35.76, "O": 60.71, "Sn": 3.54}, "how_its_cells_were_made": "The learned potential PET-MAD-S 1.6 cooled 6 melts of about 100 atoms (starting temperature 3300 to 3700 K) at 75 to 660 K/ps, with its pressure corrected to DFT's, to 45% of their starting temperature, and then to 300 K in a few ps. VASP, in r²SCAN+rVV10 without spin, then relaxed each glass's atoms and volume at 0 K. Springs kept the hot anions from pairing. So fast a quench leaves more disorder than a real glass has, and the composition may really crystallise or unmix.", "cell": "Number 3 of 6. One cell's values scatter about the glass's.", "atoms_in_the_cell": {"In": 36, "O": 62, "Sn": 4}, "structure": {"method": "A learned potential's quench, last relaxed in r²SCAN+rVV10 by our DFT code.", "cubic_cell_side_angstrom": 11.024, "positions_angstrom": {"In": [[7.56, 4.38, 3.6], [1.08, 6.83, 6.74], [1.28, 10.02, 4.45], [7.86, 0.97, 9.98], [6.32, 6.83, 5.25], [9.03, 6.5, 7.53], [4.09, 4.21, 3.22], [2.91, 6.95, 3.83], [3.83, 9.44, 6.63], [3.68, 3.92, 6.76], [0.46, 4.47, 4.67], [10.21, 9.8, 7.06], [9.79, 1.66, 4.88], [6.99, 9.21, 7.55], [2.63, 2.01, 10.08], [1.54, 1.23, 7.04], [4.24, 6.59, 8.3], [4.77, 9.8, 10.24], [10.18, 3.21, 7.84], [9.79, 7.33, 4.38], [1.69, 9.54, 1.27], [1.7, 1.72, 2.13], [3.69, 6.88, 0.6], [5.18, 0.97, 7.85], [1.68, 4.95, 9.72], [7.04, 3.48, 7.02], [10.91, 0.46, 9.99], [1.51, 8.83, 9.2], [9.4, 8.54, 10.19], [4.36, 9.76, 2.98], [9.61, 10.34, 2.26], [7.2, 10.45, 4.65], [9.28, 2.27, 1.83], [6.88, 6.8, 10.48], [4.19, 1.49, 4.7], [5.44, 3.81, 9.86]], "O": [[0.06, 0.22, 5.69], [3.34, 2.28, 8.1], [10.69, 7.86, 8.23], [5.02, 10.64, 1.1], [2.88, 0.26, 5.78], [5.37, 2.35, 6.23], [0.11, 6.09, 3.2], [8.12, 7.61, 6.02], [7.04, 4.73, 10.75], [7.29, 1.8, 0.86], [2.06, 5.78, 5.25], [5.67, 10.49, 6.3], [2.91, 5.53, 2.14], [7.97, 6.41, 3.36], [5.33, 7.8, 6.89], [9.25, 10.46, 9.09], [2.64, 7.96, 7.69], [4.75, 5.98, 4.2], [3.77, 10.54, 8.52], [2.42, 5.32, 7.82], [10.0, 4.13, 1.0], [1.71, 3.52, 0.23], [0.2, 8.48, 5.57], [10.87, 1.14, 2.9], [8.41, 0.71, 3.53], [0.43, 2.92, 6.12], [5.56, 0.47, 3.54], [3.16, 3.3, 4.91], [8.66, 8.98, 3.6], [1.69, 0.6, 0.28], [8.34, 10.33, 6.4], [6.43, 10.59, 9.18], [10.74, 4.89, 9.02], [3.13, 8.85, 4.74], [5.98, 3.41, 2.71], [8.22, 9.07, 0.91], [2.92, 8.8, 10.71], [2.49, 10.85, 2.89], [3.73, 2.18, 2.54], [9.36, 3.41, 3.68], [8.76, 2.35, 6.57], [9.23, 2.57, 9.72], [5.28, 4.76, 7.86], [5.87, 7.17, 1.27], [0.88, 10.5, 8.16], [1.33, 6.4, 0.17], [0.76, 2.04, 8.85], [7.06, 4.87, 5.51], [8.32, 4.73, 8.26], [0.2, 9.36, 10.77], [0.27, 9.19, 2.75], [4.57, 2.21, 10.88], [7.86, 7.82, 8.83], [3.91, 5.35, 10.18], [3.19, 8.21, 2.16], [6.05, 8.72, 3.81], [8.99, 6.54, 10.82], [9.57, 0.59, 0.57], [1.18, 3.58, 2.93], [6.52, 2.31, 8.78], [5.15, 7.75, 9.8], [10.35, 5.81, 5.98]], "Sn": [[0.82, 5.03, 1.6], [5.49, 1.58, 1.65], [7.32, 8.01, 2.36], [9.06, 4.56, 10.27]]}}, "density": {"method": "The volume that VASP's r²SCAN+rVV10 gave after the learned potential's quench.", "known_error": "It was 4% from the measured density (root mean square) in 45 oxide glasses and dense films.", "g_per_cm3": 6.94}, "thermal_conductivity": {"method": "Calculated by the harmonic theory of Allen and Feldman, in r²SCAN+rVV10 without spin, by our plane-wave PAW DFT code. That relaxed the cell's atoms again at its volume, to 0.003 eV/Å, and found its force constants by perturbation theory, at 500 eV and Γ. They were interpolated to 4×4×4 wavevectors, with the long-ranged forces of the Born charges. A mode's diffusivity sums its couplings to the others by the heat flux, and we gave that sum's delta function a Gaussian's standard deviation of 0.98 meV, which is four spacings of the lower half of the modes. The modes have Bose–Einstein statistics, and the structure is frozen at every temperature. Anharmonicity, the long free paths of sound waves, any electrons' heat and a film's interfaces are left out.", "known_error": "It usually reads low, and it failed its check on films. For about 55 bulk oxide glasses at room temperature, it gave a median 0.8 of the measured value, and 0.65 to 1.1 for eight in ten. About a quarter of those were measured as diffusivities, which we multiplied by our own heat capacities. For 19 oxide and nitride films the median was 0.8 too, but that range was 0.5 to 1.6, and it predicted the changes between one laboratory's films no better than assuming none. In–Zn and In–Ga–Zn oxides read 0.45 to 0.75, and no oxide of Hf or Zr could be checked. Other temperatures are nearly unchecked, and the cold values can be much lower still, as Si₃N₄'s was at 100 K.", "at_300_k_w_per_m_k": 0.829, "along_x_y_and_z_at_300_k_w_per_m_k": [0.823, 0.835, 0.831], "by_temperature_w_per_m_k": {"100 K": 0.456, "150 K": 0.605, "200 K": 0.709, "250 K": 0.781, "300 K": 0.829, "400 K": 0.888, "500 K": 0.919, "600 K": 0.937}}, "dielectric_response": {"method": "Perturbation theory in r²SCAN+rVV10 by our DFT code, on a shifted 2×2×2 mesh, with the ions' part from the harmonic modes at Γ. One soft mode can dominate that part in a cell.", "known_error": "These weren't themselves checked against measurements. In 356 oxide cells both constants were a median 2% above those of a method in VASP, whose static constant erred by about 25% against measured oxides. That one was 1.6 to 1.8 times too high for five of nine films with much La or Zr, and only 0.4 to 0.6 of the four highest measured constants, those of Nb₂O₅, SrTa₂O₆, LaLuO₃ and a bismuth borate.", "electronic_dielectric_constant": 4.54, "static_dielectric_constant": 14.8, "mean_born_charges_e": {"In": 3.28, "O": -2.16, "Sn": 4.05}}, "notes_on_the_results": {"remarks": ["3 of the 6 melts showed Bragg peaks at first, and ended amorphous only when cooled again, faster."]}, "run_times": ["r²SCAN+rVV10 relaxation, perturbation theory with a field and Allen–Feldman sums in our DFT code (102 atoms): 715 s on 16 vCPUs (AMD EPYC)."]}